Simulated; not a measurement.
{"property": "capture of carriers at a defect's level", "host": "β-Ga₂O₃", "formula": "Ga2O3", "space_group": "C2/m", "defect": "In on a site of Ga next to S on a site of O", "symbol": "In_Ga–S_O", "level": "(+2/+1)", "lies_on": "site 1 of O's 3 kinds (3 Ga at a mean 1.91 Å in the crystal) and site 2 of Ga's 2 kinds (6 O at a mean 2.00 Å in the crystal)", "series": ["Capture at the levels of In_Ga–S_O in β-Ga₂O₃", "Capture at the (+2/+1) level of In_Ga in β-Ga₂O₃, alone and with a neighbouring defect", "Capture at the (+2/+1) level of S_O in β-Ga₂O₃, alone and with a neighbouring defect"], "method": "Every value is calculated by DFT, and not measured, in our plane-wave PAW DFT code. Each is under its method's name: the screened hybrid HSE06; DD-r²SCAN, which is r²SCAN with a share of 1/ε∞ = 0.265 of unscreened exact exchange; the middle-range hybrid HISS; or plain r²SCAN, whose gap is too narrow. The cell has 170 sites, on r²SCAN's lattice, with one mean-value k-point and smooth cutoffs centred on 510 eV (HSE06 and HISS) and 540 eV (DD-r²SCAN and r²SCAN). Each charge's start came from a search of many sites, shapes and spins in r²SCAN and HSE06, on an earlier build. HSE06 relaxed those starts. To find two states that a downhill path joins, one charge's structure is then given the other charge and relaxed. Each method relaxed both states at those spins, and followed each along the line through the minima, with closed shells kept unpolarised. Lower electronic states were searched for at both minima's structures, and not at the other points. The points take a looser SCF tolerance than the default, which moved a test's energy by under 0.2 meV. Where the carrier leaves its orbital on the defect, the difference of the two curves is extended as a straight line. Levels have Kumagai and Oba's correction (Phys. Rev. B 89, 195205), and count from that method's own band edges. The ions beyond the cell are added, as a second vibration that a point charge displaces, to the relaxation energies, Huang–Rhys factors, light, barriers and cross-sections. Cross-sections follow Alkauskas, Yan and Van de Walle (Phys. Rev. B 90, 075202), on each method's anharmonic curves. All take HSE06's electron–phonon coupling with the bands within 26 meV of the edge, uncorrected for the cell's charge, and a point charge's Sommerfeld factor at HSE06's harmonic mean mass. That analysis is by our own code. There is no spin–orbit coupling, dispersion term, vibrational entropy or narrowing of the gap by vibrations.", "lab_check": {"result": "This kind missed most of the marks that were set before it was compared with measurements. Only its levels passed. The figures are HSE06's, mostly for Si, Ge and GaN, and no gate oxide or silicon nitride was checked.", "levels": "Passed in HSE06 and DD-r²SCAN, and missed in the other two. 55 of 57 were found, and missed by 0.13 eV on average (10% of the gap), and by up to 0.67. DD-r²SCAN's missed by 0.13, HISS's by 0.18 and r²SCAN's by 0.28. Differences within a host missed by 0.14 eV, which is 90% of their mean size, though those over 0.2 eV had the right sign in 93% of pairs. The only three in oxides (Ga₂O₃ and ZnO) were all about 0.4 eV too shallow (34 to 71% of their depth). HSE06's gaps of GaN and AlN are 8% too narrow, and the other hybrids' 5 to 16% too wide. Oxides' gaps may be further off.", "relaxation_energies": "Missed. 20 were too large by 0.17 eV on average (53% of the measured mean), as an offset and not a factor, and the other hybrids' were larger still. In GaN about 0.07 eV of that comes from how the measured ones are defined. Changes within a host were good to 28%, and those over 0.1 eV had the right sign in 96% of pairs. Ten phonon energies were 37% too low, largely as they leave out the ions beyond the cell.", "light": "Missed. All 16 energies were too low, by 0.45 eV on average (17%; DD-r²SCAN's missed by 12% and HISS's by 11%) and by up to 1.3 in ZnO, though changes over 0.2 eV within a host all had the right sign. Ten widths in GaN were within 11% on average, but their order was unreliable.", "cross_sections": "Missed badly. 30 of 44 got a value. The 16 that release under three times their relaxation energy were off by a median factor of 10, and by up to 10⁵. The other 14 were off by a median factor of about 6,000, and by up to 10¹⁰ or more, nearly all too low, as were all 7 at attractive centres.", "barriers": "Missed. The cross-sections' own had a value for only 11, which missed by 0.02 eV on average, or as much as their size. Of the 16 classical barriers on the curves, 8 were under 0.1 eV, and the rest were 0.12 to 2.3 eV. So a high barrier or a small cross-section here doesn't show that the real capture is slow."}, "known_error": "A random sample, of 69 levels of 25 defects, was repeated in HSE06 in a cell about twice as large, at one k-point. In gaps over 2 eV the levels moved by 0.3% of the gap on average, the relaxation energies by 1.5% of their mean and the barriers by 5% of theirs. In narrower gaps those were 1.3%, 7% and 27%, the last mostly in a few cases. Cross-sections typically moved under twofold, but at worst by over 10⁵ (in Ge). By the later, fuller set of those repeats, about one in nine distances between the minima, and one in seven Huang–Rhys factors, moved by 10% or more. Searching 26 crossings in all coordinates changed their barriers by about 20% of their mean, and lowered 5 by over 0.1 eV. In a small cell, VASP's HSE06 repeated 172 sums of the two relaxation energies to 0.3% of their mean in the wider gaps, and to 0.5% in the narrower. In one more it ended in another electronic state, and was 55% higher. A barrier that rests on an extended curve is rough. Searching 61 defects again, with three times the random moves, found a lower state at 7 of their 183 stable charges (4%).", "definitions": "Q is the mass-weighted distance along the straight line from the higher charge's minimum (x = 0) to the lower's (x = 1). A charge's relaxation energy is its energy at the other's structure above its own minimum. Its phonon energy is from the cell's curvature along Q about that minimum, and its Huang–Rhys factor counts the phonons in its relaxation. A barrier on the curves is the least classical energy at which the two states meet, with the carrier at its band's edge. Tunnelling or a crossing off the line can make a real activation energy far lower, and a repulsive centre's field adds to it. Marcus's is (released − λ)²/4λ, for the mean relaxation energy λ, where the two are within twofold. A capture is inverted if it releases more than the final charge's relaxation energy. Light's energies are vertical ones, between the level and that band's edge. They're given where they lie in the gap and both charges keep the carrier on the defect, and don't show that it glows. A width is at half height, for a Gaussian. It takes one vibration along the line for all those in the cell, and so is narrower than they would give wherever soft and stiff ones both take part. A cross-section is for direct capture by many phonons alone, into one final structure, and is the coefficient over √(3kT/m), with the density-of-states mass. It leaves out capture through excited or hydrogen-like states, other vibrations, Auger capture and light, so a real one can be far larger. The carrier is taken to be in its band, though many oxides trap holes by themselves. A host's atom between the sites, with an empty site beside it, has sometimes just swung aside by about 1 Å, with its bonds whole. A small v is a vacancy.", "notes_with_values_in_HSE06_unless_they_name_another_method": ["In this host HSE06 traps a hole with no defect, about 0.24 eV from its band's edge. So a defect binds one only by as much as its level is deeper than that.", "Some of these results are doubtful; see the notes after them."], "band_gap_eV": {"HSE06": 4.21, "DD-r²SCAN": 5.54, "HISS": 5.39, "r²SCAN": 3.02}, "level_above_valence_band_eV": {"HSE06": 2.05, "DD-r²SCAN": 2.66, "HISS": 2.78, "r²SCAN": 0.93}, "distance_between_the_minima_u½Å": {"HSE06": 4.18, "DD-r²SCAN": 4.27, "HISS": 4.42, "r²SCAN": 4.22}, "longest_move_of_an_atom_Å": {"HSE06": 0.68, "DD-r²SCAN": 0.7, "HISS": 0.71, "r²SCAN": 0.69}, "part_of_each_relaxation_energy_from_ions_beyond_the_cell_eV": 0.3, "states": [{"charge": 2, "net_spin_μB": 0, "structure_in_HSE06": "One In lies on a 6-fold site of Ga, with 5 O at 2.06 to 2.17 Å and 1 S at 2.65 Å. One S lies 0.72 Å from a 3-fold site of O, with 1 O at 1.65 Å, 2 Ga at 2.26 to 2.38 Å and 1 In at 2.65 Å. Those two atoms are 2.65 Å apart. Of the host's other atoms, these have drawn apart: Ga–O from 1.94 to 2.92 Å.", "relaxation_is_a_rough_one_from_an_extended_curve_in": "r²SCAN", "relaxation_energy_eV": {"HSE06": 2.56, "DD-r²SCAN": 2.81, "HISS": 3.09, "r²SCAN": 1.88}, "phonon_energy_meV": {"HSE06": 56, "DD-r²SCAN": 58, "HISS": 59, "r²SCAN": 55}, "Huang_Rhys_factor": {"HSE06": 44.0, "DD-r²SCAN": 47.0, "HISS": 51.0, "r²SCAN": 32.0}}, {"charge": 1, "net_spin_μB": 1, "structure_in_HSE06": "One In lies on a 6-fold site of Ga, with 5 O at 2.06 to 2.18 Å and 1 S at 2.53 Å. One S lies 0.62 Å from a 3-fold site of O, with 3 Ga at 2.23 to 2.88 Å, 3 O at 2.39 to 2.84 Å and 1 In at 2.53 Å. Those two atoms are 2.53 Å apart.", "relaxation_is_a_rough_one_from_an_extended_curve_in": "HSE06, HISS and r²SCAN", "relaxation_energy_eV": {"HSE06": 2.38, "DD-r²SCAN": 2.52, "HISS": 2.65, "r²SCAN": 2.34}, "phonon_energy_meV": {"HSE06": 35, "DD-r²SCAN": 35, "HISS": 35, "r²SCAN": 35}, "Huang_Rhys_factor": {"HSE06": 63.0, "DD-r²SCAN": 67.0, "HISS": 71.0, "r²SCAN": 63.0}}], "electron_capture": {"reaction": "In_Ga–S_O(+2) + e⁻ → In_Ga–S_O(+1)", "centre": "attractive", "energy_released_eV": {"HSE06": 2.16, "DD-r²SCAN": 2.88, "HISS": 2.61, "r²SCAN": 2.09}, "barrier_rests_on_an_extended_curve_in": "HSE06, DD-r²SCAN, HISS and r²SCAN", "barrier_on_the_curves_eV": {"HSE06": 0.01, "DD-r²SCAN": 0.01, "HISS": 0.0, "r²SCAN": 0.01}, "Marcus's_barrier_eV": {"HSE06": 0.01, "DD-r²SCAN": 0.0, "HISS": 0.01, "r²SCAN": 0.0}, "emitted_light_eV": {"DD-r²SCAN": 0.36}, "direct_multiphonon_cross_section_at_300_K_cm²": {"HSE06": 1.9e-14, "DD-r²SCAN": 1.8e-14, "HISS": 2.7e-14, "r²SCAN": 1.8e-14}, "its_range_among_the_hybrids_in_decades": 0.2, "in_HSE06": {"coupling_eV_per_u½Å": 0.0098, "coupling_taken_at": "In_Ga–S_O(+1)", "Sommerfeld_factor_at_300_K": 15.0, "coefficient_at_300_K_cm³_per_s": 4.4e-07, "cross_section_cm²": {"150 K": 4.1e-14, "450 K": 1.2e-14}, "its_activation_energy_near_300_K_eV": -0.03}}, "hole_capture": {"reaction": "In_Ga–S_O(+1) + h⁺ → In_Ga–S_O(+2)", "centre": "repulsive", "energy_released_eV": {"HSE06": 2.05, "DD-r²SCAN": 2.66, "HISS": 2.78, "r²SCAN": 0.93}, "barrier_on_the_curves_eV": {"HSE06": 0.06, "DD-r²SCAN": 0.01, "HISS": 0.02}, "Marcus's_barrier_eV": {"HSE06": 0.02, "DD-r²SCAN": 0.0, "HISS": 0.0, "r²SCAN": 0.16}, "absorbed_light_that_frees_the_carrier_eV": {"DD-r²SCAN": 5.18}, "doubts_on_the_cross_section": "In HSE06 and HISS the curves cross close to the minimum at which the coupling was taken, where a coupling that is linear in the move vanishes, so the cross-section may be off tenfold or more, mostly by being too small. A point charge overstates the repulsion of so heavy or weakly screened a carrier.", "direct_multiphonon_cross_section_at_300_K_cm²": {"HSE06": 2.9e-20, "HISS": 3.3e-20, "r²SCAN": 4.5e-23}, "its_range_among_the_hybrids_in_decades": 0.1, "in_HSE06": {"coupling_eV_per_u½Å": 0.098, "coupling_taken_at": "In_Ga–S_O(+1)", "Sommerfeld_factor_at_300_K": 1.4e-05, "coefficient_at_300_K_cm³_per_s": 1.7e-13, "cross_section_cm²": {"150 K": 4.5e-22, "450 K": 2.1e-19}, "its_activation_energy_near_300_K_eV": 0.14}}, "agreement_between_methods": {"the_level_lies": {"in the gap's lower half": "HSE06, DD-r²SCAN and r²SCAN", "in the gap's upper half": "HISS"}, "the_lower_barrier_on_the_curves_is": {"the electron's": "HSE06 and r²SCAN", "neither, within 0.05 eV or both too high": "DD-r²SCAN and HISS"}, "the_electron's_capture_is": {"not inverted": "HSE06, HISS and r²SCAN", "inverted": "DD-r²SCAN"}, "the_hole's_capture_is": {"not inverted": "HSE06, DD-r²SCAN, HISS and r²SCAN"}, "range_of_λ_among_the_hybrids_as_percent_of_its_mean": 15}, "atoms_in_HSE06": {"orbital_that_takes_the_carrier": "By Löwdin's projections at x = 0.5 and one k-point, which can make like atoms differ, it has 43% on S1 (mostly p), 30% on O1 (mostly p) and 6% on In1 (mostly p), and 2% on the half of the atoms that is furthest from the defect.", "bonds_and_near_distances_that_change_most_Å_from_+2_to_+1": ["Ga5–O1 2.915 → 2.088", "O1–S1 1.652 → 2.392", "Ga4–O1 2.212 → 2.019", "Ga5–O8 1.908 → 2.030", "In1–S1 2.647 → 2.528", "O7–Ga6 2.196 → 2.115"], "columns": "atom | place at x = 0, in Å from the defect's middle | move to x = 1, in Å | moments at x = 0 and 1, in μB | Bader charges likewise", "nearest_atoms": ["In1 | -0.45 0.96 0.79 | -0.03 0.00 0.00 | 0.00 0.05 | 1.96 1.94", "S1 | 0.45 -0.96 -0.79 | -0.03 0.10 0.08 | 0.00 0.42 | 0.01 -0.70", "O1 | 1.87 -1.66 -1.25 | 0.41 -0.41 -0.36 | 0.00 0.34 | -1.25 -1.15", "O2 | -2.43 0.85 0.27 | -0.04 0.02 0.02 | 0.00 0.02 | -1.32 -1.33", "O3 | -0.05 2.54 -0.51 | -0.02 0.01 0.00 | 0.00 0.01 | -1.32 -1.32", "O4 | -0.59 2.54 2.19 | -0.01 0.00 0.00 | 0.00 0.00 | -1.34 -1.34", "O5 | 1.57 0.90 1.48 | -0.01 0.02 0.01 | 0.00 0.01 | -1.34 -1.34", "O6 | -0.60 -0.74 2.14 | 0.01 -0.01 0.02 | 0.00 0.02 | -1.33 -1.33", "Ga1 | -0.73 -0.67 -2.71 | 0.04 0.01 0.08 | 0.00 0.01 | 1.88 1.87", "Ga2 | -0.51 -2.35 0.89 | 0.02 0.01 -0.03 | 0.00 0.01 | 1.98 1.97", "Ga3 | 2.86 -2.11 0.38 | -0.04 -0.04 -0.18 | 0.00 0.01 | 1.98 1.98", "Ga4 | 2.69 -0.49 -2.93 | 0.01 -0.09 0.04 | 0.00 0.00 | 2.05 2.05", "O7 | 0.80 -3.62 -3.46 | -0.03 -0.03 -0.03 | 0.00 0.00 | -1.34 -1.34", "Ga5 | 2.70 -3.82 -3.02 | -0.05 0.13 0.15 | 0.00 0.01 | 2.02 2.05", "Ga6 | 0.92 -5.22 -4.95 | 0.01 0.03 0.03 | 0.00 0.00 | 2.05 2.05", "O8 | 2.83 -5.23 -4.30 | -0.01 0.05 0.06 | 0.00 0.00 | -1.35 -1.35"]}, "curves_in_HSE06": {"columns": "x | Q in u½Å | the cell's energy in eV above its own minimum, of In_Ga–S_O(+2) | of In_Ga–S_O(+1). Brackets mark a point that the curve leaves out, as one charge's electrons are changing their state there or before it, and a dash one that wasn't obtained.", "points": ["-0.48 | -2.03 | 2.658 | –", "-0.38 | -1.60 | 1.449 | –", "-0.27 | -1.14 | 0.639 | (2.837)", "-0.17 | -0.71 | 0.223 | (2.397)", "0.00 | 0.00 | 0.000 | (1.949)", "0.17 | 0.70 | 0.146 | 1.429", "0.33 | 1.39 | 0.492 | 0.929", "0.50 | 2.09 | 0.937 | 0.528", "0.67 | 2.79 | 1.410 | 0.240", "0.83 | 3.48 | 1.862 | 0.063", "1.00 | 4.18 | 2.265 | 0.000", "1.25 | 5.24 | (2.820) | 0.194", "1.43 | 5.97 | (3.338) | 0.677", "1.57 | 6.57 | – | 1.479", "1.70 | 7.11 | – | 2.662"]}, "host_crystal": {"primitive_cell_Å": ["0.0000 3.0398 0.0000", "-1.3888 0.0000 5.6410", "6.1283 -1.5199 0.0022"], "supercell_matrix": [[-2, -2, -1], [-4, 1, 0], [1, -1, -2]], "nearest_image_Å": 12.6, "means_over_directions_in_r²SCAN": {"optical_permittivity": 3.78, "static_permittivity": 11.0, "mean_longitudinal_optical_phonon_meV": 80}, "masses_of_one_band_and_valley_in_HSE06": {"electron": {"density_of_states": 0.27, "harmonic_mean": 0.27}, "hole": {"density_of_states": 3.7, "harmonic_mean": 3.6}}}, "notes_on_the_results": {"notes_with_values_in_HSE06_unless_they_name_another_method": ["At the other charge's structure In_Ga–S_O(+2) has a lower electronic state than the one whose values are given: by 0.15 eV in HSE06 (net spin 2 μB), 0.20 eV in DD-r²SCAN (net spin 0 μB) and 0.26 eV in HISS (net spin 2 μB).", "In_Ga–S_O(+1) is never the lowest charge (a negative U), by at least 0.45 eV: +2 and 0 are equal at 1.59 eV from the valence band's edge.", "In the search for starts this pair at +2 lay above its separated parts at every Fermi level, so there it isn't bound, and would last only while they can't move.", "In HSE06, DD-r²SCAN, HISS and r²SCAN an atom moves by over 0.6 Å, so one straight vibration describes the change only roughly.", "In DD-r²SCAN the curves leave out one or more points at or between the minima, from where the energy or slope breaks from their trend, so barriers beyond that are less sure."]}, "run_times": ["HSE06 relaxation and search for lower electronic states in our DFT code, 3 runs (170 atoms): 24 to 34 s each on one H100.", "HSE06 in our DFT code: both charges' relaxations, the points of both curves, and the searches for lower electronic states (170 atoms): 307 s on one H100.", "HSE06 relaxation of the perfect supercell, and band edges in the primitive cell, in our DFT code (170 atoms): 19 s on one H200.", "HSE06 electron–phonon couplings with the band edges in our DFT code (170 atoms): 171 s on one H100.", "DD-r²SCAN in our DFT code: both charges' relaxations, the points of both curves, and the searches for lower electronic states (170 atoms): 343 s on one H100.", "DD-r²SCAN relaxation of the perfect supercell, and band edges in the primitive cell, in our DFT code (170 atoms): 17 s on one H200.", "HISS in our DFT code: both charges' relaxations, the points of both curves, and the searches for lower electronic states (170 atoms): 362 s on one H100.", "HISS relaxation of the perfect supercell, and band edges in the primitive cell, in our DFT code (170 atoms): 51 s on one H200.", "r²SCAN in our DFT code: both charges' relaxations, the points of both curves, and the searches for lower electronic states (170 atoms): 1,238 s on 32 vCPUs (Intel Xeon 6975P-C).", "r²SCAN relaxation of the perfect supercell, and band edges in the primitive cell, in our DFT code (170 atoms): 20 s on 32 vCPUs (AMD EPYC)."]}